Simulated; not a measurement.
{"formula": "TlMnSnBr5", "space_group": "C2/c", "property": "magnetic ground state among collinear orders", "method": {"name": "r²SCAN+U+rVV10 (U = 1.7 eV on Mn)", "program": "dft", "known_error": "On oxides and halides with a U in our tests, it told rightly whether a magnet has a net moment or is an antiferromagnet in 158 of 184, missed measured ordered moments by 0.3 μB on average, and gave an order to 10 of 11 that really have none. Its competing phases and elements may have used any of our builds. Put on one zero, their energies agreed within 0.13 meV per atom in nine of ten, but about one magnetic run in fifty ended in another state."}, "notes": ["The moments are spins alone, and a site's is that within a sphere whose radius is about 0.4 of its atom's shortest bond.", "The values with spin–orbit coupling rest on a further run, with no atom moved and the spins started along c. All the others leave it out.", "In our tests on five chlorides and bromides, the gap in r²SCAN with a U was up to 1.5 eV too narrow.", "With spin–orbit coupling a gap in r²SCAN+U+rVV10 is usually too narrow, so it needn't be nearer the real one than the gap without."], "caution": "Some of these results are doubtful; see the notes after them.", "structure": {"cell": {"a": 9.339, "b": 12.698, "c": 10.143, "beta": 112.72}, "sites": [["Tl", "4e", 0, 0.3565, 0.25], ["Mn", "4e", 0, 0.6808, 0.25], ["Sn", "4a", 0, 0, 0], ["Br", "4e", 0, 0.1045, 0.25], ["Br", "8f", 0.133, 0.2099, 0.6253], ["Br", "8f", 0.1751, 0.4304, 0.9567]], "relaxed_in": "r²SCAN+U+rVV10 (U = 1.7 eV on Mn)", "starting_structure": "a calculated one from the Alexandria database"}, "values": {"magnetic_order": "antiferromagnetic", "kind_of_order_is_decided_in_this_method": true, "net_moment_μB_per_formula_unit": 0.0, "site_moments_μB": {"Mn": [4.42, -4.42]}, "with_spin_orbit": {"sizes_of_spin_moments_μB": {"Mn": 4.42}}, "without_it_on_the_same_k_points": {"sizes_of_spin_moments_μB": {"Mn": 4.42}}, "list_of_orders": [{"order": "the ground state's order (spins opposed in all of the Mn–Mn pairs at 5.69 Å and all at 6.84 Å)", "energy_meV_per_magnetic_atom": -1.5}, {"order": "spins opposed in half of the Mn–Mn pairs at 5.69 Å and none at 6.84 Å", "energy_meV_per_magnetic_atom": -1.5}, {"order": "spins opposed in none of the Mn–Mn pairs at 5.69 Å and all at 6.84 Å", "energy_meV_per_magnetic_atom": -1.3}, {"order": "spins opposed in all of the Mn–Mn pairs at 5.69 Å and half at 6.84 Å", "energy_meV_per_magnetic_atom": -1.0}, {"order": "parallel spins", "energy_meV_per_magnetic_atom": 0}]}, "ground_state": {"method": "r²SCAN+U+rVV10", "program": "dft", "energy_above_hull_meV_per_atom": 88}, "notes_on_the_results": {"notes": ["By their coarse meshes of k-points, the list's energies can be several meV off.", "Spins are opposed in all of the Mn–Mn pairs at 5.69 Å and in all at 6.84 Å. The spins form alternating (001) layers, 4.7 Å apart.", "This is the lowest state found from nine collinear starts. The list's distances and energies, per Mn, are from rougher runs with fewer k-points, on the structure relaxed from parallel spins. With the full k-points, and relaxed only where that promised a gain, this state lies 1.5 meV per Mn below parallel spins. Relaxing this order promised next to no gain, so its structure is the one to which the parallel start relaxed. The list leaves out further states, from −0.9 up."]}}